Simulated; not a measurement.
{"material": "amorphous Sb₂₇Ga₁₇Te₅₀Se₆", "nominal_atomic_percent": {"Ga": 17.0, "Sb": 27.0, "Se": 6.0, "Te": 50.0}, "how_its_cells_were_made": "A learned potential (a NEP) cooled 6 melts of about 100 atoms (starting temperature 1200 K) at 0.7 K/ps, under 0.3 GPa, and another, PET-MAD, annealed them. VASP, in r²SCAN+rVV10 without spin, then relaxed each glass's atoms and volume at 0 K. The melts were cooled under a load, which was chosen to bring six trial glasses near their measured densities. So fast a quench leaves more disorder than a real glass has, and the composition may really crystallise or unmix.", "cell": "Number 1 of 6. One cell's values scatter about the glass's.", "atoms_in_the_cell": {"Ga": 17, "Sb": 27, "Se": 6, "Te": 50}, "structure": {"method": "A learned potential's quench, last relaxed in r²SCAN+rVV10 by our DFT code.", "cubic_cell_side_angstrom": 14.951, "positions_angstrom": {"Ga": [[5.07, 6.1, 1.96], [6.58, 13.97, 5.68], [1.28, 6.35, 2.35], [3.31, 4.52, 5.08], [14.44, 4.7, 10.58], [13.37, 8.41, 10.23], [3.29, 8.41, 4.5], [8.91, 7.94, 8.78], [13.26, 2.47, 8.57], [3.14, 9.24, 0.45], [7.55, 14.59, 9.39], [2.05, 3.9, 9.14], [12.14, 11.93, 8.94], [3.43, 0.67, 4.29], [12.32, 6.59, 13.67], [8.99, 14.84, 2.34], [8.43, 14.53, 13.61]], "Sb": [[2.41, 8.92, 10.99], [7.9, 11.19, 11.65], [4.62, 1.7, 7.79], [13.12, 11.04, 12.77], [3.64, 2.63, 1.31], [10.1, 4.89, 6.53], [0.96, 13.28, 3.07], [6.83, 9.58, 5.5], [11.72, 2.89, 13.76], [12.51, 10.79, 2.41], [3.25, 11.52, 6.54], [12.06, 1.97, 1.64], [12.52, 1.41, 4.86], [9.7, 1.65, 5.44], [10.74, 9.39, 5.74], [11.14, 6.46, 2.52], [5.31, 2.37, 12.52], [13.1, 10.89, 6.67], [2.61, 2.59, 13.52], [14.7, 14.61, 14.09], [3.41, 11.51, 11.6], [6.88, 10.26, 14.25], [6.41, 2.94, 0.22], [9.11, 8.32, 1.58], [8.06, 4.97, 10.52], [6.02, 7.86, 12.69], [11.45, 14.67, 11.43]], "Se": [[1.72, 5.35, 11.06], [1.82, 6.48, 4.72], [7.51, 6.06, 8.21], [11.52, 10.0, 10.32], [5.97, 13.49, 7.96], [3.02, 5.28, 0.99]], "Te": [[11.3, 7.3, 7.62], [12.84, 12.76, 4.51], [9.69, 10.85, 2.69], [10.74, 3.25, 8.72], [14.45, 5.15, 14.19], [4.12, 4.57, 7.62], [6.97, 14.3, 0.79], [4.28, 11.49, 14.35], [0.77, 8.8, 1.46], [14.86, 8.81, 12.4], [8.69, 6.76, 3.94], [1.85, 13.99, 5.79], [9.2, 1.88, 12.69], [5.32, 4.88, 11.27], [13.52, 0.31, 7.23], [9.15, 13.82, 4.91], [12.46, 4.27, 5.0], [4.91, 8.68, 2.39], [8.96, 7.71, 11.39], [14.15, 4.86, 1.96], [12.25, 6.12, 11.01], [0.24, 11.92, 14.7], [9.18, 2.5, 2.75], [6.78, 5.81, 0.05], [12.9, 8.42, 4.04], [0.05, 0.92, 1.68], [10.18, 14.02, 8.97], [11.32, 14.24, 1.29], [2.39, 14.75, 13.25], [5.42, 9.93, 10.41], [13.83, 13.27, 10.52], [0.0, 8.36, 8.15], [2.56, 1.44, 9.76], [10.2, 12.59, 13.14], [6.58, 13.76, 11.75], [14.73, 4.56, 7.88], [4.56, 8.51, 6.78], [1.14, 10.84, 8.75], [11.76, 9.02, 14.49], [3.26, 7.54, 13.43], [3.48, 14.21, 2.08], [8.32, 10.34, 7.82], [10.29, 5.15, 14.55], [1.6, 10.38, 4.56], [14.04, 2.14, 11.05], [1.69, 2.6, 4.56], [5.52, 11.92, 4.4], [5.68, 4.89, 4.12], [5.92, 1.31, 4.67], [7.26, 2.17, 8.81]]}}, "density": {"method": "The volume that VASP's r²SCAN+rVV10 gave after the learned potential's quench.", "known_error": "It was about 4% under the measured density in 32 chalcogenide glasses and films.", "g_per_cm3": 5.63}, "thermal_conductivity": {"method": "Calculated by the harmonic theory of Allen and Feldman, in r²SCAN+rVV10 without spin, by our plane-wave PAW DFT code. That relaxed the cell's atoms again at its volume, to 0.003 eV/Å, and found its force constants by perturbation theory, at 420 eV and Γ. They were interpolated to 4×4×4 wavevectors, with the long-ranged forces of the Born charges. A mode's diffusivity sums its couplings to the others by the heat flux, and we gave that sum's delta function a Gaussian's standard deviation of 0.29 meV, which is four spacings of the lower half of the modes. The modes have Bose–Einstein statistics, and the structure is frozen at every temperature. Anharmonicity, the long free paths of sound waves, any electrons' heat and a film's interfaces are left out.", "known_error": "It usually reads low, and it failed its check on changes. For about 35 chalcogenide glasses and films at room temperature, it gave a median of about 0.75 of the measured value, and 0.6 to 1.15 for eight in ten. Most bulk selenides read about 0.7, as did Ge₂Sb₂Te₅, the best-measured film, while one laboratory's films and two Te-rich glasses mostly read high. It followed the changes among bulk Ge–Ga–Se glasses, but among like tellurides it did worse than assuming none. Other temperatures are unchecked, and many such glasses soften or crystallise below 600 K.", "at_300_k_w_per_m_k": 0.146, "along_x_y_and_z_at_300_k_w_per_m_k": [0.142, 0.151, 0.146], "by_temperature_w_per_m_k": {"100 K": 0.137, "150 K": 0.143, "200 K": 0.145, "250 K": 0.146, "300 K": 0.146, "400 K": 0.147, "500 K": 0.147, "600 K": 0.147}}, "dielectric_response": {"method": "Perturbation theory in r²SCAN+rVV10 by our DFT code, on one shifted k-point, with the ions' part from the harmonic modes at Γ. One soft mode can dominate that part in a cell.", "known_error": "These weren't checked against measurements, and defect levels in a quenched cell's gap can inflate them. In 99 chalcogenide cells the electronic constant was a median 6% above that of a method in VASP, and the static one 9%. In this cell, the program warned that the k-points may be too few for this response.", "electronic_dielectric_constant": 14.9, "static_dielectric_constant": 38.0, "mean_born_charges_e": {"Ga": 2.56, "Sb": 2.38, "Se": -2.49, "Te": -1.86}}, "run_times": ["r²SCAN+rVV10 relaxation, perturbation theory with a field and Allen–Feldman sums in our DFT code (100 atoms): 4,363 s on 16 vCPUs (AMD EPYC)."]}